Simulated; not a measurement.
{"formula": "SrAl2Si2O8", "space_group": "C2/c", "property": "core-level binding energy in X-ray photoemission", "of": {"line": "Sr 3d5/2"}, "method": {"name": "HSE06 without the valence electrons' spin–orbit coupling, with a core electron taken out of one atom in a supercell of 52 atoms, and the valence electrons relaxed (ΔSCF)", "program": "dft", "known_error": "In our tests without moments, this calculation in HSE06 put 15 measured lines of elements past Ti too low by 0.4 to 2.8 eV, so only differences between one element's crystals should be set against measurements."}, "notes": ["The hole leaves the supercell charged. The DFT code adds 0.91 eV for its periodic images, with the electrons' permittivity of 2.5 that it gives in r²SCAN.", "Counted from the valence band's top, an energy tells as much of that top as of the atom's charge, and a spectrum that is counted from the Fermi level would lie higher.", "The energies are the calculation's own, with no measured line to set their scale. In the supercell, the DFT code's search for a lower state of the electrons was off. Satellites, vibrations and surfaces are left out.", "The remaining notes are on the crystal's structure and ground state.", "A real form can lie above another if it is made at high pressure or temperature. DFT can also misrank two forms, as r²SCAN puts rutile above anatase, and hcp Co above bcc.", "The gap in r²SCAN is typically 20 to 30% too narrow, by our tests."], "structure": {"cell": {"a": 13.088, "b": 13, "c": 8.405, "beta": 99.95}, "sites": [["Sr", "8f", 0.1847, 0.2473, 0.202], ["Al", "8f", 0.0799, 0.3704, 0.5231], ["Al", "8f", 0.1332, 0.0728, 0.8863], ["Si", "8f", 0.0786, 0.1371, 0.5126], ["Si", "8f", 0.1416, 0.4237, 0.8992], ["O", "8f", 0.0461, 0.1319, 0.9948], ["O", "8f", 0.0545, 0.3742, 0.9923], ["O", "8f", 0.1078, 0.25, 0.4473], ["O", "8f", 0.1196, 0.0593, 0.3876], ["O", "8f", 0.1318, 0.4532, 0.3952], ["O", "8f", 0.1386, 0.1242, 0.6969], ["O", "8f", 0.1437, 0.3754, 0.7224], ["O", "8f", 0.2498, 0.3785, 0.0042]], "relaxed_in": "r²SCAN", "starting_structure": "a calculated one from the Materials Project"}, "values": {"binding_energy_from_the_valence_band_top_eV": 130.14, "counted_from": "the valence band's top"}, "ground_state": {"method": "r²SCAN", "program": "dft", "energy_above_hull_meV_per_atom": 9, "magnetic_order": "none"}, "notes_on_the_results": {"notes": ["The same calculation in plain r²SCAN gives 132.28 eV. Part of that difference is the core's own, and alike in all of the element's crystals.", "The remaining notes are on the crystal's structure and ground state.", "The crystal lies 9 meV per atom above another structure of this formula, one from OQMD in space group P2_1/c."]}, "run_times": {"this_property": ["HSE06 single point (52 atoms, 9 k-points): 35 s on 16 vCPUs (AMD EPYC).", "r²SCAN DFPT permittivity and Born charges with their ground state (52 atoms, 18 k-points, further k-points of its own for the field's response): 41 s on 16 vCPUs (AMD EPYC).", "pydefect, image-charge correction: 2 s on 4 vCPUs (AMD EPYC).", "HSE06 ΔSCF core-level binding energy from a ground state and a spin-polarised core-hole run (52 atoms, 9 k-points): 22 min on 16 vCPUs (AMD EPYC).", "r²SCAN single point (52 atoms, 9 k-points): 16 s on 4 vCPUs (AMD EPYC).", "r²SCAN ΔSCF core-level binding energy from a ground state and a spin-polarised core-hole run (52 atoms, 9 k-points): 49 s on 16 vCPUs (AMD EPYC).", "Together these used 6.3 vCPU-hours."]}}